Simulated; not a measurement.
{"formula": "CuAuO2", "space_group": "R-3m", "property": "orbital make-up of the electronic states", "method": {"name": "r²SCAN, with Löwdin's projections of the states", "program": "our DFT code", "known_error": "In our tests on 61 crystals, our DFT code and VASP agreed within 0.05 eV on a centre and 1 point on a share nine times in ten, but another choice of orbitals often changes a share by 10 to 60% of itself, and typically moves a centre by 0.1 eV, or by 0.3 for an early metal's d and 0.7 for a metal's p."}, "notes": ["Our DFT code projects the states on free atoms' orbitals, made orthogonal by Löwdin's method, and our own script averages over energy, so counts and shares are approximate.", "A shell's centre is the mean energy of the middle 80% of its filled states, over all its element's atoms, and its marks are the means around their 10% and 90% points. Its count includes its share of the bonds, so a formally empty shell has one too.", "What a shell has below the lowest energy that is counted, as in the 2s bands of N, O and F, is left out, so its count can be short.", "Energies are from the Fermi level, and states are counted down to −12 eV. A shell may have gaps between its marks, so its centre is a mean and needn't be a level. Weight in a distant band can pull a mark far out, and the centre too.", "Densities of states are of both spins, and are converged to about 5%, except beside narrow peaks and in dips. Those at the Fermi level are averaged over about 0.1 eV, so beside a steep edge they take in its tail.", "The rest of the states lies in shells that aren't named, such as most elements' outer s, or in no orbital, as between the atoms. Most metals' empty p shells aren't projected on, so their neighbours' counts and shares take in part of that weight.", "These states are calculated without spin–orbit coupling, which would split Au 5d.", "The remaining notes are on the crystal's structure and ground state.", "Without a U, r²SCAN can turn an insulating oxide or halide with moments into a metal.", "r²SCAN can give a metal moments that are too large, or that the real one lacks, and can choose the wrong order."], "caution": "The crystal's structure or ground state is in some doubt; see the notes after the results.", "values": {"filled_shells": {"Cu 3d": {"electrons_per_atom": 9.0, "centre_eV": -3.77, "lower_mark_eV": -6.3, "upper_mark_eV": -1.9}, "Au 5d": {"electrons_per_atom": 9.3, "centre_eV": -3.81, "lower_mark_eV": -6.2, "upper_mark_eV": -1.6}, "O 2p": {"electrons_per_atom": 5.0, "centre_eV": -4.44, "lower_mark_eV": -7.2, "upper_mark_eV": -1.3}}, "states_at_the_fermi_level_per_eV_per_atom": 0.18, "mean_states_per_eV_per_atom_in_ranges_from_the_fermi_level": {"−1.5 to 0 eV": 0.48, "−0.3 to 0 eV": 0.3, "0 to 0.3 eV": 0.23, "0 to 1.5 eV": 0.33}, "shares_at_the_fermi_level_percent": {"Au 5d": 36, "O 2p": 29, "Cu 3d": 20, "the rest": 14}, "states_at_the_fermi_level_per_eV_per_atom_of_its_element": {"Cu 3d": 0.15, "Au 5d": 0.26, "O 2p": 0.11}}, "structure": {"cell": {"a": 2.987, "c": 18.194}, "sites": [["Cu", "3a", 0, 0, 0], ["Au", "3b", 0, 0, 0.5], ["O", "6c", 0, 0, 0.3889]], "relaxed_in": "r²SCAN", "starting_structure": "a calculated one from the Alexandria database"}, "ground_state": {"method": "r²SCAN", "program": "our DFT code", "energy_above_hull_meV_per_atom": 0, "magnetic_order": "antiferromagnetic", "kind_of_order_is_decided_in_this_method": false}, "notes_on_the_results": {"notes": ["Within 1.5 eV of the Fermi level the density of states, per eV and atom and averaged over about 0.1 eV, is highest (0.66) at −0.70 eV. Within 1.5 eV of the Fermi level it is lowest (0.000) at the upper end of that range.", "The remaining notes are on the crystal's structure and ground state.", "The magnetic order is undecided, since the lowest states are too close to rank with confidence.", "A non-collinear magnetic order, of which none was calculated, is likely to be lower.", "In its magnetic order, a distortion strains the crystal by up to 0.2%, which is averaged out in the structure that is given."]}, "run_times": {"this_property": ["Our DFT code, r²SCAN single point with density of states (16 atoms, 576 k-points, 3,703-point k-mesh for the density of states, spin-polarised): 4.3 min on 16 vCPUs (Intel Xeon)."]}}